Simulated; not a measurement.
{"series": "Capture at the levels of Cl_O–O_i in α-Al₂O₃", "what_changes": "the charge", "about": "These values are gathered from the members' own records, and the series may have further members that aren't given here. A pair of members is compared in the methods that have both. The methods disagree on it if two put it in opposite orders, each by more than any stated margin, and it's otherwise too close to tell if one is within that margin. Signs are counted likewise. A percentage is null where the mean size is within the margin. Agreement between methods doesn't show that they're right.", "quantities": [{"quantity": "the level above the valence band, in eV", "methods_and_checks": ["DFT, in supercells of 120 to 224 sites, with the screened hybrid HSE06, r²SCAN with 1/ε∞ of exact exchange (DD-r²SCAN), the middle-range hybrid HISS and plain r²SCAN. Each has its own band edges and its own curves, along the line between the two charges' minima. A small v is a vacancy. HSE06's levels passed their lab check, missing 55 measured ones, mostly in Si, Ge and GaN, by 0.13 eV on average (10% of the gap), while HISS's and r²SCAN's failed it. HSE06's differences within a host missed by 0.14 eV, nearly their own mean size, its only three in oxides were about 0.4 eV too shallow, and no gate oxide or silicon nitride was checked."], "members": [{"member": "(+2/+1)", "note": "Its own record has further notes. The search for starts, in HSE06 or r²SCAN, met a state well under its own lowest Cl_O–O_i(+2), at this charge or another, in which the host had rearranged further or another defect had formed. That state wasn't taken as a start.", "HSE06": 0.89, "DD-r²SCAN": 1.84, "HISS": 1.33, "r²SCAN": 0.25}, {"member": "(+1/0)", "note": "0 is never the stable charge. Its own record has further notes.", "HSE06": 4.22, "DD-r²SCAN": 5.21, "HISS": 4.94, "r²SCAN": 3.22}], "agreement": {"margin": 0.03, "all methods": {"on_each_member's_sign": {"disagree": 0}, "on_each_pair's_order": {"disagree": 0}}, "DD-r²SCAN against HSE06": {"on_each_member's_sign": {"disagree": 0}, "on_each_pair's_order": {"disagree": 0}, "mean_difference": 0.97, "mean_absolute_difference_as_percent_of_the_mean_size": 38.0, "mean_absolute_difference_in_changes_between_members_as_percent_of_their_mean_size": 1.2}, "HISS against HSE06": {"on_each_member's_sign": {"disagree": 0}, "on_each_pair's_order": {"disagree": 0}, "mean_difference": 0.58, "mean_absolute_difference_as_percent_of_the_mean_size": 22.7, "mean_absolute_difference_in_changes_between_members_as_percent_of_their_mean_size": 8.4}, "r²SCAN against HSE06": {"on_each_member's_sign": {"disagree": 0}, "on_each_pair's_order": {"disagree": 0}, "mean_difference": -0.82, "mean_absolute_difference_as_percent_of_the_mean_size": 32.1, "mean_absolute_difference_in_changes_between_members_as_percent_of_their_mean_size": 10.8}}}, {"quantity": "the mean of the two charges' relaxation energies, in eV", "methods_and_checks": ["DFT, in supercells of 120 to 224 sites, with the screened hybrid HSE06, r²SCAN with 1/ε∞ of exact exchange (DD-r²SCAN), the middle-range hybrid HISS and plain r²SCAN. Each has its own band edges and its own curves, along the line between the two charges' minima. A small v is a vacancy. These missed their lab check: 20 in HSE06, mostly in GaN, were too large by 0.17 eV on average (53% of their mean), as an offset and not a factor, though changes within a host were good to 28%."], "members": [{"member": "(+2/+1)", "note": "Its own record has further notes. r²SCAN's rests on an extended curve.", "HSE06": 1.51, "DD-r²SCAN": 1.73, "HISS": 1.73, "r²SCAN": 1.36}, {"member": "(+1/0)", "note": "0 is never the stable charge. Its own record has further notes. HSE06's, HISS's and r²SCAN's rest on an extended curve.", "HSE06": 3.93, "DD-r²SCAN": 4.24, "HISS": 4.38, "r²SCAN": 3.48}], "agreement": {"margin": 0.03, "all methods": {"on_each_member's_sign": {"disagree": 0}, "on_each_pair's_order": {"disagree": 0}}, "DD-r²SCAN against HSE06": {"on_each_member's_sign": {"disagree": 0}, "on_each_pair's_order": {"disagree": 0}, "mean_difference": 0.265, "mean_absolute_difference_as_percent_of_the_mean_size": 9.7, "mean_absolute_difference_in_changes_between_members_as_percent_of_their_mean_size": 3.7}, "HISS against HSE06": {"on_each_member's_sign": {"disagree": 0}, "on_each_pair's_order": {"disagree": 0}, "mean_difference": 0.335, "mean_absolute_difference_as_percent_of_the_mean_size": 12.3, "mean_absolute_difference_in_changes_between_members_as_percent_of_their_mean_size": 9.5}, "r²SCAN against HSE06": {"on_each_member's_sign": {"disagree": 0}, "on_each_pair's_order": {"disagree": 0}, "mean_difference": -0.3, "mean_absolute_difference_as_percent_of_the_mean_size": 11.0, "mean_absolute_difference_in_changes_between_members_as_percent_of_their_mean_size": 12.4}}}, {"quantity": "the classical barrier to capturing a hole, in eV, where the level is in the gap and the curves give one under 2.5", "methods_and_checks": ["DFT, in supercells of 120 to 224 sites, with the screened hybrid HSE06, r²SCAN with 1/ε∞ of exact exchange (DD-r²SCAN), the middle-range hybrid HISS and plain r²SCAN. Each has its own band edges and its own curves, along the line between the two charges' minima. A small v is a vacancy. These missed their lab check: half of 16 in HSE06 were 0.12 to 2.3 eV where the measured activation energy is under 0.09, so a high one doesn't show that the real capture is slow."], "members": [{"member": "(+2/+1)", "note": "Its own record has further notes. HSE06's, DD-r²SCAN's, HISS's and r²SCAN's rest on an extended curve.", "DD-r²SCAN": 0.0, "HISS": 0.04}, {"member": "(+1/0)", "note": "0 is never the stable charge. Its own record has further notes.", "r²SCAN": 0.07}]}]}